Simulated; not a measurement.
{"material": "amorphous Ge₃₇As₃₀S₃₃", "nominal_atomic_percent": {"As": 30.0, "Ge": 37.0, "S": 33.0}, "how_its_cells_were_made": "A learned potential (a NEP) cooled 6 melts of about 100 atoms (starting temperature 1200 K) at 0.7 K/ps, under 0.3 GPa, and another, PET-MAD, annealed them. VASP, in r²SCAN+rVV10 without spin, then relaxed each glass's atoms and volume at 0 K. The melts were cooled under a load, which was chosen to bring six trial glasses near their measured densities. So fast a quench leaves more disorder than a real glass has, and the composition may really crystallise or unmix.", "cell": "Number 1 of 6. One cell's values scatter about the glass's.", "atoms_in_the_cell": {"As": 30, "Ge": 37, "S": 33}, "structure": {"method": "A learned potential's quench, last relaxed in r²SCAN+rVV10 by our DFT code.", "cubic_cell_side_angstrom": 13.448, "positions_angstrom": {"As": [[12.94, 4.19, 3.65], [11.52, 3.6, 10.25], [5.67, 4.63, 0.96], [4.13, 6.19, 8.8], [3.07, 10.28, 7.64], [0.38, 5.51, 11.72], [10.01, 11.12, 3.49], [1.91, 13.13, 11.69], [5.44, 11.19, 7.43], [8.28, 6.97, 9.04], [9.25, 7.71, 6.9], [7.72, 2.21, 2.97], [11.66, 13.11, 10.73], [1.09, 7.37, 10.29], [6.09, 9.8, 9.31], [2.92, 2.53, 3.16], [6.17, 5.92, 12.36], [12.08, 0.63, 12.99], [6.99, 7.87, 5.84], [12.03, 7.04, 12.83], [9.15, 10.17, 7.57], [0.52, 1.74, 11.81], [9.49, 8.88, 2.64], [12.8, 1.6, 9.61], [7.79, 11.88, 4.16], [6.28, 3.1, 9.13], [8.4, 5.04, 11.97], [6.56, 2.32, 0.79], [3.48, 7.6, 10.69], [3.73, 9.97, 10.03]], "Ge": [[6.07, 7.56, 8.18], [10.25, 7.27, 10.88], [0.25, 10.85, 3.12], [12.87, 7.61, 6.11], [9.38, 11.81, 10.71], [5.05, 4.62, 10.56], [9.33, 9.44, 11.95], [3.74, 8.48, 3.12], [9.44, 4.68, 5.77], [7.24, 1.4, 10.74], [8.2, 4.57, 9.55], [2.26, 3.48, 6.42], [7.24, 8.45, 1.52], [0.38, 13.13, 6.65], [3.4, 3.97, 0.19], [1.64, 8.07, 1.03], [1.07, 1.02, 4.01], [1.64, 12.15, 8.52], [6.57, 6.78, 3.5], [8.34, 2.65, 12.54], [10.91, 5.58, 3.93], [1.03, 10.32, 13.41], [6.39, 10.58, 2.59], [5.26, 2.0, 5.65], [0.26, 11.63, 10.53], [11.2, 4.93, 0.3], [7.27, 10.32, 5.97], [11.32, 2.3, 3.7], [6.89, 12.04, 12.87], [0.76, 5.99, 8.22], [7.52, 4.48, 4.14], [1.5, 5.63, 0.46], [13.0, 9.27, 11.21], [10.8, 2.73, 12.52], [10.73, 9.02, 0.57], [5.93, 0.17, 8.3], [10.91, 10.77, 5.92]], "S": [[7.04, 9.79, 12.51], [9.73, 3.05, 8.99], [9.8, 2.14, 2.06], [0.36, 1.93, 6.0], [3.63, 1.72, 7.11], [1.49, 8.4, 3.33], [1.57, 7.0, 6.39], [4.56, 10.35, 3.97], [12.04, 6.15, 7.62], [1.83, 11.64, 1.67], [2.83, 0.21, 9.68], [8.24, 0.06, 9.22], [5.66, 13.36, 11.5], [1.7, 12.49, 4.89], [8.97, 12.83, 12.83], [6.98, 0.83, 6.32], [5.69, 4.16, 5.55], [11.59, 12.85, 6.64], [4.65, 1.17, 3.63], [11.34, 9.08, 9.74], [12.31, 10.63, 0.9], [13.21, 4.21, 1.38], [9.82, 5.59, 1.95], [5.67, 12.26, 1.24], [3.36, 3.45, 11.45], [2.76, 1.95, 1.0], [12.87, 9.78, 6.6], [11.78, 7.68, 4.18], [1.44, 3.92, 8.58], [3.96, 8.32, 0.91], [4.35, 6.59, 4.06], [10.33, 2.5, 5.66], [12.57, 0.52, 3.03]]}}, "density": {"method": "The volume that VASP's r²SCAN+rVV10 gave after the learned potential's quench.", "known_error": "It was about 4% under the measured density in 32 chalcogenide glasses and films.", "g_per_cm3": 4.09}, "thermal_conductivity": {"method": "Calculated by the harmonic theory of Allen and Feldman, in r²SCAN+rVV10 without spin, by our plane-wave PAW DFT code. That relaxed the cell's atoms again at its volume, to 0.003 eV/Å, and found its force constants by perturbation theory, at 300 eV and Γ. They were interpolated to 4×4×4 wavevectors. The long-ranged forces of the Born charges are left out in this cell, where the filled and empty levels at that k-point, which may be a defect's, lie within 0.5 eV, and the levels there are smeared by 0.05 eV. A mode's diffusivity sums its couplings to the others by the heat flux, and we gave that sum's delta function a Gaussian's standard deviation of 0.55 meV, which is four spacings of the lower half of the modes. The modes have Bose–Einstein statistics, and the structure is frozen at every temperature. Anharmonicity, the long free paths of sound waves, any electrons' heat and a film's interfaces are left out.", "known_error": "It usually reads low, and it failed its check on changes. For about 35 chalcogenide glasses and films at room temperature, it gave a median of about 0.75 of the measured value, and 0.6 to 1.15 for eight in ten. Most bulk selenides read about 0.7, as did Ge₂Sb₂Te₅, the best-measured film, while one laboratory's films and two Te-rich glasses mostly read high. It followed the changes among bulk Ge–Ga–Se glasses, but among like tellurides it did worse than assuming none. Other temperatures are unchecked, and many such glasses soften or crystallise below 600 K.", "at_300_k_w_per_m_k": 0.227, "along_x_y_and_z_at_300_k_w_per_m_k": [0.25, 0.207, 0.222], "by_temperature_w_per_m_k": {"100 K": 0.194, "150 K": 0.212, "200 K": 0.22, "250 K": 0.224, "300 K": 0.227, "400 K": 0.229, "500 K": 0.23, "600 K": 0.231}}, "run_times": ["r²SCAN+rVV10 relaxation, perturbation theory and Allen–Feldman sums in our DFT code (100 atoms): 585 s on 16 vCPUs (AMD EPYC)."]}